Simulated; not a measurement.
{"formula": "NaLuTe2", "space_group": "P-3m1", "property": "refractive index and optical absorption", "method": {"name": "r²SCAN+rVV10 by independent particles, moved to HSE06's gap, without excitons, local fields, phonons or spin–orbit coupling", "program": "dft", "known_error": "In our tests on 54 crystals with direct gaps over 1.2 eV, it missed the refractive index measured below the gap by 3% on average, while Abbe numbers were about a quarter too high, and absorption near the edge was often only half the measured."}, "notes": ["If p, d or f levels of Te form a band edge, spin–orbit coupling mixes them, which can shrink the spread between polarisations.", "The onsets share the error of HSE06's gap. In our tests on 150 semiconductors to which it gave 1 to 4 eV, HSE06 missed the measured gap by 0.3 eV on average, and was up to about 1 eV too narrow in ionic ones.", "The remaining notes are on the crystal's structure and ground state.", "The gap in r²SCAN+rVV10 is typically 20 to 30% too narrow, by our tests.", "With spin–orbit coupling a gap in r²SCAN+rVV10 is usually too narrow, so it needn't be nearer the real one than the gap without."], "caution": "Some of these results are doubtful; see the notes after them.", "structure": {"cell": {"a": 4.291, "c": 7.577}, "sites": [["Na", "1a", 0, 0, 0], ["Lu", "1b", 0, 0, 0.5], ["Te", "2d", "1/3", "2/3", 0.2708]], "relaxed_in": "r²SCAN+rVV10", "starting_structure": "a calculated one from the Alexandria database"}, "values": {"refractive_index_at_long_wavelengths": 2.61, "electronic_permittivity": 6.79, "refractive_index_at_589_nm": 2.89, "refractive_index_at_589_nm_by_polarisation": {"across c": 2.99, "along c": 2.7}, "birefringence_at_long_wavelengths": 0.159, "birefringence_at_589_nm": 0.286, "abbe_number": null, "onset_of_direct_absorption_at_1_per_μm_eV": 2.96, "onset_above_band_gap_eV": 1.05, "onset_of_direct_absorption_at_10_per_μm_eV": 3.1, "direct_absorption_at_589_nm_per_μm": 0, "efficiency_of_an_ideal_solar_cell_0.5_μm_thick_by_direct_absorption_percent": 3.2}, "ground_state": {"method": "r²SCAN+rVV10", "program": "dft", "energy_above_hull_meV_per_atom": 10, "magnetic_order": "none"}, "notes_on_the_results": {"notes": ["Every transition is moved up by 0.47 eV, which makes the least direct gap 2.85 eV, as in HSE06. The band gap in HSE06 is 1.91 eV, and without phonons nothing is absorbed between the two.", "The transition across r²SCAN+rVV10's least direct gap, at Γ, is allowed: its Kane energy 2|p|²/m is 1.36 eV, as a mean over polarisations (2.0 across c and 0.00 along c). That is summed over the 2 transitions within about 0.03 eV of the lowest.", "Some polarisation reaches 1 per μm at 2.93 eV, and at 3.11 eV all of them do, a spread of 0.19 eV. By axis, it is first reached at 2.93 eV across c and 3.11 eV along c.", "Up to 10 eV, the mean ε₂, smoothed by 0.1 eV, has peaks of 16 at 3.3 eV and 11 at 5.7 eV.", "The mean index rises by 0.3183 from 656 to 486 nm, for an Abbe number of 6.0, which doesn't count, since with phonons the crystal would absorb some of that light across its indirect gap.", "Sunlight (AM1.5G) offers 16.7 mA/cm² above the band gap of 1.91 eV, of which a film 500 nm thick on a mirror, with no reflection at its front, absorbs 2.2 by direct transitions. With only the radiative loss of a perfect absorber with that gap, a film's efficiency would be 3.2%. With so indirect a gap a real film also absorbs with a phonon's help, as silicon does, and could be far more efficient.", "Spin–orbit coupling, which is left out, narrows the least direct gap by 0.37 eV, and may move the onsets by as much. A solar cell's efficiency could be far from this one.", "The remaining notes are on the crystal's structure and ground state.", "The crystal lies 10 meV per atom above another structure of this formula, one built by analogy with a form of NaSmTe₂, in space group R-3m."]}, "run_times": {"this_property": ["HSE06 single point with band energies (4 atoms, 81 k-points, bands at 4 k-points): 22 s on 16 vCPUs (Intel Xeon).", "r²SCAN+rVV10 single point with independent-particle optics (4 atoms, 196 k-points, 60 bands, k·p interpolation between the k-points): 45 s on 4 vCPUs (Intel Xeon).", "r²SCAN+rVV10 single point with independent-particle optics (4 atoms, 196 k-points, 1 k-point for the optics, 14 empty bands): 17 s on 4 vCPUs (Intel Xeon).", "Together these used 10 vCPU-minutes."]}}